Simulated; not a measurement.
{"formula": "Ce2SbS5Br", "space_group": "P2_1/c", "property": "orbital make-up of the electronic states", "method": {"name": "r²SCAN, with Löwdin's projections of the states", "program": "our DFT code", "known_error": "In our tests on 61 crystals, our DFT code and VASP agreed within 0.05 eV on a centre and 1 point on a share nine times in ten, but another choice of orbitals often changes a share by 10 to 60% of itself, and typically moves a centre by 0.1 eV, or by 0.3 for an early metal's d and 0.7 for a metal's p."}, "notes": ["Our DFT code projects the states on free atoms' orbitals, made orthogonal by Löwdin's method, and our own script averages over energy, so counts and shares are approximate.", "A shell's centre is the mean energy of the middle 80% of its filled states, over all its element's atoms, and its marks are the means around their 10% and 90% points. Its count includes its share of the bonds, so a formally empty shell has one too.", "Energies are from the valence-band top, and states are counted down to −12 eV, or −17 for Ce 5d, Sb 5s, Sb 5p, S 3p and Br 4p. A shell may have gaps between its marks, so its centre is a mean and needn't be a level. Weight in a distant band can pull a mark far out, and the centre too.", "The shares of the highest filled and the lowest empty state are means over any states that are degenerate with them. Those within 0.3 eV can differ, since a flatter band nearby can outweigh that state.", "The rest of the states lies in shells that aren't named, such as most elements' outer s, or in no orbital, as between the atoms. Most metals' empty p shells aren't projected on, so their neighbours' counts and shares take in part of that weight.", "The d shell of Ce is wide enough to take in part of the neighbours' states, so its weight in the filled states can be too high.", "These states are calculated without spin–orbit coupling, which would split Br 4p, Ce 4f and Sb 5p.", "The remaining notes are on the crystal's structure and ground state.", "r²SCAN leaves the 4f electron of trivalent Ce at the Fermi level, which can make an insulator a metal. A partly filled 4f shell has several states in r²SCAN, and a calculation can end in one that is up to 0.1 eV per atom above the lowest.", "Beside the open 4f shell of trivalent Ce, Eu or Yb, the gap in r²SCAN usually opens at the 4f levels, and was 4 to 8 times too narrow in our tests on five oxides.", "r²SCAN can choose the wrong magnetic order, or give one to a crystal that really has none."], "caution": "The crystal's structure or ground state is in some doubt; see the notes after the results.", "values": {"filled_shells": {"Ce 5d": {"electrons_per_atom": 1.7, "centre_eV": null, "lower_mark_eV": null, "upper_mark_eV": -1.8}, "Ce 4f": {"electrons_per_atom": 1.2, "centre_eV": -0.31, "lower_mark_eV": -2.3, "upper_mark_eV": 0.0}, "Sb 5s": {"electrons_per_atom": 1.7, "centre_eV": -9.14, "lower_mark_eV": -14.2, "upper_mark_eV": -2.4}, "Sb 5p": {"electrons_per_atom": 2.4, "centre_eV": null, "lower_mark_eV": null, "upper_mark_eV": -2.0}, "S 3p": {"electrons_per_atom": 4.5, "centre_eV": -3.34, "lower_mark_eV": -5.9, "upper_mark_eV": -1.6}, "Br 4p": {"electrons_per_atom": 5.4, "centre_eV": -3.31, "lower_mark_eV": -4.7, "upper_mark_eV": -1.9}}, "shares_within_0.3_eV_of_the_valence_band_top_percent": {"Ce 4f": 98, "S 3p": 1}, "shares_within_0.3_eV_of_the_conduction_band_bottom_percent": {"Ce 4f": 95, "S 3p": 2, "Ce 5d": 1, "Sb 5p": 1, "the rest": 1}, "shares_of_the_highest_filled_state_percent": {"Ce 4f": 98, "S 3p": 2}, "shares_of_the_lowest_empty_state_percent": {"Ce 4f": 79, "Sb 5p": 9, "S 3p": 6, "Ce 5d": 2, "the rest": 3}, "other_spins_edge_below_the_valence_band_top_eV": 1.13, "other_spins_edge_above_the_conduction_band_bottom_eV": 0.26, "top_and_bottom_have_opposite_spins": false}, "structure": {"cell": {"a": 5.542, "b": 17.829, "c": 8.906, "beta": 90.05}, "sites": [["Ce", "4e", 0.241, 0.1977, 0.3449], ["Ce", "4e", 0.2512, 0.0301, 0.7777], ["Sb", "4e", 0.2963, 0.6691, 0.4829], ["S", "4e", 0.0636, 0.1734, 0.6565], ["S", "4e", 0.2468, 0.5425, 0.5736], ["S", "4e", 0.2551, 0.6414, 0.2147], ["S", "4e", 0.259, 0.1547, 0.0203], ["S", "4e", 0.438, 0.1736, 0.6554], ["Br", "4e", 0.2481, 0.0279, 0.4038]], "relaxed_in": "r²SCAN", "starting_structure": "a calculated one from the Materials Project"}, "ground_state": {"method": "r²SCAN", "program": "our DFT code", "energy_above_hull_meV_per_atom": 7, "magnetic_order": "ferromagnetic", "kind_of_order_is_decided_in_this_method": false}, "notes_on_the_results": {"notes": ["Part of Ce 5d lies far down, among the s bands, which pull its lower mark down to −13.1 eV, and can pull its centre too, which comes out at −4.36 eV, so neither is given as a value.", "Part of Sb 5p lies far down, among the s bands, which pull its lower mark down to −12.8 eV, and can pull its centre too, which comes out at −5.11 eV, so neither is given as a value.", "The remaining notes are on the crystal's structure and ground state.", "The crystal's relaxation began in space group Pnma with 36 atoms in the primitive cell, and didn't keep that symmetry.", "The magnetic order is undecided, since no other order was obtained on this structure."]}, "run_times": {"this_property": ["Our DFT code, r²SCAN single point with density of states, with its SCF unconverged (72 atoms, 36 k-points, 140-point k-mesh for the density of states, spin-polarised): 42 min on 16 vCPUs (AMD EPYC).", "Our DFT code, r²SCAN single point with density of states (72 atoms, 36 k-points, 140-point k-mesh for the density of states, spin-polarised): 2.0 h on 32 vCPUs (Intel Xeon).", "Together these used 76 vCPU-hours."]}}